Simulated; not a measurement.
{"fragment": "HCl", "formula": "HCl", "covered_by": "Cl*, 6 in the cell, or 6.0 a nm²", "face": "Rh(111)", "about": "Part of a network of reactions for the thermal atomic layer deposition of Rh on itself. The slab was cut from the crystal at rev-vdW-DF2's lattice (a = 3.811 Å), and is 6.6 Å thick, with its lowest 50% of atoms held. In rev-vdW-DF2's tests of this slab with Cl, CO and an adatom, a finer k-mesh than the energies' moved an energy of adsorption by up to 0.01 eV (0.6%), a wider cell (where the site was the same) by 0.04 eV (2.1%), and more held layers by 0.06 eV (3.0%), where the percentages are of those energies' mean size. The clean slab has no moment in rev-vdW-DF2, but r²SCAN+rVV10 has a magnetic state that is 3 meV an atom lower, which isn't used.", "method": "Plane-wave PAW DFT in our DFT code. rev-vdW-DF2 made the structures and vibrations, from starts that learned potentials proposed, and r²SCAN+rVV10, optB88-vdW and RPBE are single points on those structures. optB88-vdW is close kin to rev-vdW-DF2, so their agreement shows little. RPBE has no dispersion, so it binds large fragments too weakly, to the slab and to each other. A star marks what is adsorbed. Energies are electronic, with no zero-point energy unless they say so. PET-MAD ran with D3 dispersion. The slab is Rh64, with its lowest 32 atoms held, in a cell of 1.01 nm² by 22.5 Å, with a dipole correction. Its k-mesh is 2×2 shifted for structures and 3×3 shifted for energies, which are extrapolated from a Gaussian smearing of 0.2 eV. Each energy had a search for lower electronic states. rev-vdW-DF2's also tested for a magnet, and the other methods have spin only where it found one. In a bond or a structure the slab's atoms are marked (s) and the layer's (l), and z is from the slab's highest atom under the layer alone. Atoms count as bonded within 1.22 times the sum of their covalent radii plus 0.1 Å, and hollows of different stacking aren't told apart. Wavenumbers are with the slab held still, so by the reduced mass the stretch of a bond to one of its atoms is too low, by up to about half where that atom is much the lighter. The layer is held still too, so the stretch of a heavy atom's bond to one of its light atoms can be several times too low. The layer's copies are spectators, and whatever the equation names is added to them. Every structure has that same count, which stay whole on the slab but are arranged anew, and its energy is taken against the layer alone, as its own search arranged it, which needn't be the lowest way. What is added can squeeze the spectators into the rest of a small cell, which can cost more than on a wide face at this coverage. Only a metal atom that is added, bare or in a complex, may bond to spectators, and not if one of its ligands is their like. Any other bond to one counts as another species, and so as another step. Whether such a layer would form, or last at a process's temperature, isn't tested here.", "the_layer_alone_in_rev-vdW-DF2": {"copies_by_their_bonds": {"Cl to 3 Rh": 4, "Cl to 2 Rh": 2}}, "known_errors": ["Against 9 binding energies of H, O and small molecules on Ru, Rh and Ir, derived from measurements, the mean absolute error was 0.33 eV (29% of the mean size) in rev-vdW-DF2, 0.49 (43%) in r²SCAN+rVV10, 0.33 (29%) in optB88-vdW and 0.29 (25%) in RPBE. In rev-vdW-DF2, all of them were too strong. RPBE's error is mostly that of NH₃ and two alkanes, which it binds too weakly or not at all. In rev-vdW-DF2, 7 differences between them of over 0.2 eV (0.61 on average) were 25% off, and 100% had the right sign. So rev-vdW-DF2 missed our pass mark (0.2 eV and 25%, with differences under 50% off and 85% right in sign). Trends between faces are barely tested. No measured case had a halogen, a precursor or a large ligand, or was on Mo or a compound.", "That check is of clean faces. Among spectators only two values were checked, water's binding among O on Ru and CO's barrier to burning among O on Rh (with 0.44 of a layer, against the measured 0.5), and the mean absolute error was 0.18 eV (20% of the mean size) in rev-vdW-DF2, 0.33 (37%) in r²SCAN+rVV10, 0.18 (21%) in optB88-vdW and 0.27 (30%) in RPBE. These are too few for a pass.", "A lower arrangement may exist. A fragment that is no step's reactant has seldom had such a start.", "Of 161 random states and tops on covered faces, a search twice as long from another seed found one lower by over 0.1 eV for 29 (18%), by 1.12 eV at most, and only a higher one for 25. It found one for 1 of the 2 that had none.", "In 14 random cases with no spin in the narrower cells, VASP's r²SCAN+rVV10 gave the saddles' heights over their two ends within 0.008 eV of this program's on average (1.0% of their mean size), and 0.04 eV at worst."], "search": "The learned potential PET-MAD relaxed 72 starts, and then 32 changes to the lowest. Some were set aside, as it bonded to a spectator (10 starts). Another learned potential relaxed the lowest again. DFT relaxed 5 of the proposed structures.", "reaction": "HCl(g) → HCl*", "its_energy_eV": {"covered": {"rev-vdW-DF2": -0.47, "r²SCAN+rVV10": -0.61, "optB88-vdW": -0.52, "RPBE": 0.13, "range": "0.74 eV, 171% of their mean size (0.14 eV without RPBE)", "signs": "differ, but only by RPBE's"}, "clean": {"rev-vdW-DF2": -0.33, "r²SCAN+rVV10": -0.44, "optB88-vdW": -0.34, "RPBE": 0.16}}, "rise_from_the_clean_face_eV": {"rev-vdW-DF2": -0.14, "r²SCAN+rVV10": -0.17, "optB88-vdW": -0.18, "RPBE": -0.03, "range": "0.15 eV, 115% of their mean size (0.04 eV without RPBE)", "signs": "too near zero to tell"}, "in_rev-vdW-DF2": {"bonded": "Cl to 1 Rh", "bonded_on_the_clean_face": "Cl to 1 Rh", "bonds_to_the_slab_Å": {"Cl1–Rh(s)": [2.51]}, "own_bonds_Å": {"Cl1–H2": 1.33}, "bader_charge_e": 0.07, "bader_charges_e": {"Cl1": -0.27, "H2": 0.34}, "work_function_eV": {"the_layer_alone": 5.45, "with_it": 5.32}, "wavenumbers_cm-1": "76 108 140 393 587 2275", "to_the_nearest_spectators_Å": ["H2–Cl(l) 2.14", "Cl1–Cl(l) 3.72", "Cl1–Cl(l) 3.75"], "structure_Å": "Cl1 0.00 0.00 2.53; H2 -0.22 -1.32 2.57; Rh(s) 0.02 0.14 0.02; Cl(l) -0.77 -3.31 2.05; Cl(l) 3.46 1.26 1.98; Cl(l) -2.66 2.59 1.98"}, "run_times": ["a search for a fragment's layers with the learned potential PET-MAD (80 atoms): 1,320 s on 16 vCPUs (AMD EPYC).", "anneals by molecular dynamics, and relaxations with a learned potential, and not DFT (70 atoms): 82 s on one shared H100.", "relaxations with a learned potential, and not DFT, 2 runs (70 to 72 atoms): 1 to 2 s each on one shared H100.", "rev-vdW-DF2 relaxation of a slab in our DFT code, 9 runs (70 to 72 atoms): 43 to 181 s each on 16 vCPUs (AMD EPYC, Intel Xeon).", "rev-vdW-DF2 single point on a slab in our DFT code, with a search for lower electronic states, 3 runs (70 to 72 atoms): 22 to 270 s each on 16 vCPUs (AMD EPYC).", "a search for a fragment's poses with the learned potential PET-MAD (66 atoms): 140 s on 16 vCPUs (AMD EPYC).", "a search for a fragment's poses among spectators with the learned potential PET-MAD (72 atoms): 305 s on 16 vCPUs (Intel Xeon).", "r²SCAN+rVV10 single point on a slab in our DFT code, with a search for lower electronic states, 2 runs (70 to 72 atoms): 106 to 112 s each on 16 vCPUs (AMD EPYC).", "optB88-vdW single point on a slab in our DFT code, with a search for lower electronic states, 2 runs (70 to 72 atoms): 40 to 59 s each on 16 vCPUs (AMD EPYC, Intel Xeon).", "RPBE single point on a slab in our DFT code, with a search for lower electronic states, 2 runs (70 to 72 atoms): 27 to 67 s each on 16 vCPUs (AMD EPYC, Intel Xeon).", "rev-vdW-DF2 force constants of an adsorbate by finite differences in our DFT code (72 atoms): 219 s on 16 vCPUs (Intel Xeon)."]}